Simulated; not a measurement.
{"formula": "BaTe3", "space_group": "P-42_1m", "property": "band gap's change with temperature", "method": {"name": "the non-adiabatic theory of Allen, Heine and Cardona, with r²SCAN's electrons and harmonic phonons from displaced atoms in a supercell", "program": "VASP 6.6.1, with our DFT code for the Born charges, the electronic permittivity and the expansion's effect on the gap; UPET 0.3.1 for the learned potentials; phonopy 4.13.0 to test the phonons; and our own scripts for the force constants, the longest polar waves, Fröhlich's estimate and the expansion", "known_error": "In our tests on tetrahedral group IV, III–V and II–VI semiconductors, 12 slopes near 300 K were typically 12% off measurement, mostly too gentle, and 15 zero-point shifts 40% off (most against the values in Miglio et al., arXiv:2011.12765), mostly too large in size, but other crystals may err far more: in LiH the method missed nearly all of the gap's measured fall from 0 to 300 K."}, "notes": ["Each shift, and each change of the cell, is from the static crystal, whose atoms are at rest. A band edge's shift is positive upward in energy. The edges' wave vectors are the ground state's, and a real or warm crystal may order its valleys otherwise. Excitons, spin–orbit coupling and the phonons' anharmonicity are left out.", "The thermal expansion is by the quasi-harmonic approximation to first order, in the learned potential PET-MAD, on a structure that the potential relaxed and DFT didn't. Its strains are put on the cell that is given, and DFT gives their effect on the gap.", "Such potentials' expansions are typically 10 to 20% off measurement, and sometimes far more, and they often err on which axis expands more.", "The phonons were calculated in one supercell, of 48 atoms and with one wave vector for its electrons, and interpolated to a mesh of 10×10×24, with a correction for longer polar waves.", "A broadening of the levels by 20 meV leaves the polar phonons' part of the slope unsure by about 20%, and usually too steep.", "The interpolation has the atoms' dipoles but not their quadrupoles, which overstates the piezoelectric coupling to sound, and can steepen the gap's fall by a few hundredths of a meV/K.", "With Te, spin–orbit coupling can change an edge and its shift.", "The vibrations are calculated without rVV10, in the cell that was relaxed with it.", "Fröhlich's binding, αħω, is what the field of the polar phonons alone would give a carrier at its band edge, and is only for comparison. Its mass is the square of the mean of √m over directions and over the edge's bands, a polar phonon's energy from the edge.", "A band edge's k is in the reciprocal vectors of the cell that is given.", "The remaining notes are on the crystal's structure and ground state.", "Without spin–orbit coupling, a narrow gap in r²SCAN+rVV10 of a compound of Sb, Te, Hg or Tl can be too wide as well as too narrow."], "caution": "Some of these results are doubtful; see the notes after them.", "values": {"slope_at_300_K_meV_per_K": null, "zero_point_shift_meV": null, "shift_at_300_K_meV": null, "change_from_0_to_300_K_meV": null, "band_gap_at_300_K_in_r²SCAN+rVV10_eV": null, "by_vibrations_at_a_fixed_lattice": {"slope_at_300_K_meV_per_K": -0.55, "zero_point_shift_meV": -62, "shift_at_300_K_meV": -195}, "valence_edge_at_a_fixed_lattice": {"at": "a point near k = (0.06, 0.06, 0.5)", "slope_at_300_K_meV_per_K": 0.31, "zero_point_shift_meV": 34, "shift_at_300_K_meV": 111}, "conduction_edge_at_a_fixed_lattice": {"at": "a point near k = (0, 0, 0.06)", "slope_at_300_K_meV_per_K": -0.24, "zero_point_shift_meV": -28, "shift_at_300_K_meV": -84}, "frohlich_coupling": {"hole": 1.4, "electron": 1.1}, "frohlich_binding_meV": {"hole": 19, "electron": 14}, "frohlich_mass_m_e": {"hole": 1.1, "electron": 0.64}, "mean_electronic_permittivity": 11.3, "mean_static_permittivity": 21.5, "mean_polar_phonon_meV": 13, "mean_phonon_meV": 11, "rms_displacement_along_one_axis_pm": {"Te": {"0 K": 4.3, "300 K": 11.9}, "Ba": {"0 K": 4.5, "300 K": 13.4}}}, "structure": {"cell": {"a": 7.967, "c": 4.415}, "sites": [["Ba", "2a", 0, 0, 0], ["Te", "2c", 0, 0.5, 0.1175], ["Te", "4e", 0.2001, 0.7001, 0.4961]], "relaxed_in": "r²SCAN+rVV10", "starting_structure": "a calculated one from the Materials Project"}, "ground_state": {"method": "r²SCAN+rVV10", "program": "our DFT code", "energy_above_hull_meV_per_atom": 0, "band_gap_eV": 1.1, "band_gap_with_spin_orbit_eV": 1.0, "magnetic_order": "none"}, "notes_on_the_results": {"notes": ["The crystal distorts, or has imaginary modes at rest or under a slight strain, in the learned potential PET-OMAD, which relaxes the structure in place of DFT.", "The expansion changes the volume by +0.48% at 0 K and +3.18% at 300 K, by which temperature it has changed a by +1.14% and c by +0.87%.", "That would move the gap by +5 meV at 0 K and +20 meV at 300 K, with a slope of +0.052 meV/K.", "A check by a second learned potential gave no usable result.", "With that expansion the gap's shifts at 0 and 300 K would be −57 and −176 meV, with a slope of −0.498 meV/K. Those totals are too unsure to be among the values, and the shifts at a fixed lattice aren't those of a real crystal.", "Halving that mesh moves the shifts at 0 and 300 K by 10 and 3 meV, and the slope by 0.06 meV/K.", "Another valley lies close to the valence edge, and may shift differently.", "The valence edge's shift was taken 0.06 Å⁻¹ from it, at the nearest point that the sums' meshes hold, which makes it less sure.", "The conduction edge's shift was taken 0.03 Å⁻¹ from it, at the nearest point that the sums' meshes hold, which makes it less sure.", "In VASP's runs for the vibrations, the gap between the wave vectors of the ground state's edges is 1.10 eV before any shift."]}, "run_times": {"this_property": ["Our DFT code, r²SCAN single point (8 atoms, 80 k-points): 12 s on 4 vCPUs (AMD EPYC).", "Our DFT code, r²SCAN DFPT permittivity and Born charges with their ground state (8 atoms, 80 k-points, further k-points of its own for the field's response): 21 s on 16 vCPUs (AMD EPYC).", "The learned potential PET-OMAD, relaxation (8 atoms): 11 s on 4 vCPUs (AMD EPYC).", "The learned potential PET-MAD, relaxation, and quasi-harmonic phonons in supercells (8-atom unit cell): 2.5 min on 4 vCPUs (AMD EPYC).", "Our DFT code, r²SCAN+rVV10 single point, 4 runs (8 atoms, 160 k-points): 17 to 20 s each on 4 vCPUs (Intel Xeon), summing to 74 s.", "Our DFT code, r²SCAN+rVV10 single point with band energies, 4 runs (8 atoms, 45 k-points, bands at 34 k-points): 17 to 22 s each on 4 vCPUs (Intel Xeon), summing to 75 s.", "The learned potential PET-OMat, relaxation (8 atoms): 11 s on 4 vCPUs (AMD EPYC).", "Our DFT code, r²SCAN+rVV10 single point with band energies, 3 runs (8 atoms, 45 k-points): from 11 s (bands at 20 k-points) to 15 s (bands at 19 k-points) on 4 vCPUs (AMD EPYC), summing to 38 s."]}}